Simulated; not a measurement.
{"formula": "TaCoRh", "space_group": "P6_3/mmc", "property": "orbital make-up of the electronic states", "method": {"name": "r²SCAN, with Löwdin's projections of the states", "program": "our DFT code", "known_error": "In our tests on 61 crystals, our DFT code and VASP agreed within 0.05 eV on a centre and 1 point on a share nine times in ten, but another choice of orbitals often changes a share by 10 to 60% of itself, and typically moves a centre by 0.1 eV, or by 0.3 for an early metal's d and 0.7 for a metal's p."}, "notes": ["Our DFT code projects the states on free atoms' orbitals, made orthogonal by Löwdin's method, and our own script averages over energy, so counts and shares are approximate.", "A shell's centre is the mean energy of the middle 80% of its filled states, over all its element's atoms, and its marks are the means around their 10% and 90% points. Its count includes its share of the bonds, so a formally empty shell has one too.", "Energies are from the Fermi level, and states are counted down to −12 eV, or −17 for Ta 5d. A shell may have gaps between its marks, so its centre is a mean and needn't be a level. Weight in a distant band can pull a mark far out, and the centre too.", "Densities of states are of both spins, and are converged to about 5%, except beside narrow peaks and in dips. Those at the Fermi level are averaged over about 0.1 eV, so beside a steep edge they take in its tail.", "The rest of the states lies in shells that aren't named, such as most elements' outer s, or in no orbital, as between the atoms. Most metals' empty p shells aren't projected on, so their neighbours' counts and shares take in part of that weight.", "These states are calculated without spin–orbit coupling, which would split Ta 5d.", "The remaining notes are on the crystal's structure and ground state.", "r²SCAN puts the magnetic metals Cr, Fe and Co too low in energy beside many of their compounds, so one that has been made can seem unstable, most of all where that element is among its competing phases.", "r²SCAN can give a metal moments that are too large, or that the real one lacks, and can choose the wrong order."], "values": {"filled_shells": {"Ta 5d": {"electrons_per_atom": 3.9, "centre_eV": -3.28, "lower_mark_eV": -5.5, "upper_mark_eV": -1.0}, "Co 3d": {"electrons_per_atom": 7.9, "centre_eV": -2.26, "lower_mark_eV": -4.3, "upper_mark_eV": -1.0}, "Rh 4d": {"electrons_per_atom": 8.2, "centre_eV": -3.45, "lower_mark_eV": -5.4, "upper_mark_eV": -1.3}}, "states_at_the_fermi_level_per_eV_per_atom": 0.48, "mean_states_per_eV_per_atom_in_ranges_from_the_fermi_level": {"−1.5 to 0 eV": 0.89, "−0.3 to 0 eV": 0.39, "0 to 0.3 eV": 0.81, "0 to 1.5 eV": 0.76}, "shares_at_the_fermi_level_percent": {"Rh 4d": 37, "Co 3d": 34, "Ta 5d": 20, "the rest": 9}, "states_at_the_fermi_level_per_eV_per_atom_of_its_element": {"Ta 5d": 0.29, "Co 3d": 0.49, "Rh 4d": 0.54}}, "structure": {"cell": {"a": 4.243, "c": 5.296}, "sites": [["Ta", "2c", "1/3", "2/3", 0.25], ["Co", "2d", "1/3", "2/3", 0.75], ["Rh", "2a", 0, 0, 0]], "relaxed_in": "r²SCAN", "starting_structure": "a calculated one from the Alexandria database"}, "ground_state": {"method": "r²SCAN", "program": "our DFT code", "energy_above_hull_meV_per_atom": 50, "magnetic_order": "antiferromagnetic"}, "notes_on_the_results": {"notes": ["Within 1.5 eV of the Fermi level the density of states, per eV and atom and averaged over about 0.1 eV, is highest (1.62) at the lower end of that range. Within 1.5 eV of the Fermi level it is lowest (0.35) at −0.25 eV."]}, "run_times": {"this_property": ["Our DFT code, r²SCAN single point with density of states (6 atoms, 700 k-points, 4,212-point k-mesh for the density of states, spin-polarised): 38 s on 16 vCPUs (AMD EPYC)."]}}